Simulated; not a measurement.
{"formula": "Cu2CoSiO5", "space_group": "C2/m", "property": "Bader charges", "method": {"name": "r²SCAN+U (U = 2.3 eV on Co), with Bader's analysis of the density", "program": "our DFT code", "known_error": "In our tests on over 100 crystals, our DFT code's and VASP's mean charges of an element differed by 0.01 e in the median, and by about 0.3 e at most, in perchlorates, where our DFT code's match a calculation with all the electrons."}, "notes": ["Sites are numbered by element in the order of the structure's list, and are given only where an element's atoms differ by 0.05 e or more.", "A Bader charge is not an oxidation state: in a salt it's usually smaller, and in an alloy it also counts how the atoms share the space.", "Our own script averages the atoms' charges, and gives any maximum of the density on a bond between two like atoms of a non-metal or metalloid to those atoms.", "The remaining notes are on the crystal's structure and ground state.", "r²SCAN binds monovalent Cu in oxides too weakly against divalent Cu and the metal, by about 0.1 eV for each Cu atom in our test against measurement. So it makes Cu₂O unstable against CuO and Cu, though the real one is stable.", "r²SCAN+U can choose the wrong magnetic order, or give one to a crystal that really has none."], "caution": "The crystal's structure or ground state is in some doubt; see the notes after the results.", "structure": {"cell": {"a": 9.453, "b": 6.26, "c": 7.899, "beta": 118.43}, "sites": [["Cu", "4e", 0.25, 0.25, 0], ["Cu", "4i", 0.1109, 0, 0.199], ["Co", "4h", 0, 0.2647, 0.5], ["Si", "4i", 0.2724, 0, 0.651], ["O", "4i", 0.1082, 0, 0.4378], ["O", "4i", 0.1272, 0, 0.9681], ["O", "4i", 0.4346, 0, 0.6312], ["O", "8j", 0.2464, 0.218, 0.7482]], "relaxed_in": "r²SCAN+U (U = 2.3 eV on Co)", "starting_structure": "a calculated one from the Open Quantum Materials Database"}, "values": {"mean_charges_e": {"Cu": 1.2, "Co": 1.42, "Si": 3.3, "O": -1.42}, "charges_of_unlike_sites_e": {"O1": -1.48, "O2": -1.11, "O3": -1.55, "O4": -1.48}, "mean_basin_volumes_Å3": {"Cu": 11.5, "Co": 9.6, "Si": 2.9, "O": 13.4}}, "ground_state": {"method": "r²SCAN+U", "program": "our DFT code", "energy_above_hull_meV_per_atom": 37, "magnetic_order": "antiferromagnetic"}, "notes_on_the_results": {"notes": ["The remaining notes are on the crystal's structure and ground state.", "In its magnetic order, a distortion shifts atoms by up to 0.04 Å, which is averaged out in the structure that is given.", "The crystal has moments on Cu, which has no U, and in our tests on such compounds the gap in r²SCAN+U was typically a third of HSE06's."]}, "run_times": {"this_property": ["Our DFT code, r²SCAN+U single point with Bader charges (36 atoms, 96 k-points, spin-polarised): 2.4 min on 16 vCPUs (AMD EPYC)."]}}